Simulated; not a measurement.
{"formula": "Sr4AlBi4", "space_group": "P4_2/nmc", "property": "plasma frequency and Fermi velocity", "method": {"name": "r²SCAN+rVV10", "program": "The DFT code and BoltzTraP2 26.3.1", "known_error": "In our tests on 28 metals, its plasma frequencies missed the measured ones by 13% in the median and were mostly too high, most of all in the magnets Fe and FeSn, at 1.7 and 2.6 times the measured."}, "notes": ["BoltzTraP2 interpolated the bands from 100 irreducible k-points. The sums over the Fermi surface are at 300 K, without spin–orbit coupling. The plasma frequency is Drude's, unscreened. All electrons are taken to have one mean free path λ, which isn't calculated. Correlations that make electrons heavier are left out."], "values": {"plasma_frequency_eV": 1.72, "rms_fermi_velocity_1e5_m_per_s": 2.85, "resistivity_times_mean_free_path_1e-16_ohm_m2": 52.1, "lowest_plasma_frequency_eV": 1.66, "highest_plasma_frequency_eV": 1.75, "resistivity_times_mean_free_path_along_best_axis_1e-16_ohm_m2": 50.5, "resistivity_times_mean_free_path_along_worst_axis_1e-16_ohm_m2": 55.6}, "structure": {"origin_choice": 2, "cell": {"a": 9.682, "c": 6.997}, "sites": [["Sr", "8g", 0.25, 0.0138, 0.5509], ["Al", "2a", 0.75, 0.25, 0.75], ["Bi", "8g", 0.25, 0.5105, 0.0361]], "relaxed_in": "r²SCAN+rVV10", "starting_structure": "a calculated one from the Alexandria database"}, "ground_state": {"method": "r²SCAN+rVV10", "program": "dft", "energy_above_hull_meV_per_atom": 38, "magnetic_order": "none"}, "notes_on_the_results": {"notes": ["The plasma frequency is 1.75 eV in the ab plane and 1.66 along c, with a root mean square of 1.72. On their own k-mesh, these sums have 0.51 states per eV and atom at the Fermi level.", "The resistivity times λ is 50.5 × 10⁻¹⁶ Ω m² in the ab plane and 55.6 along c, with a harmonic mean of 52.1.", "The remaining notes are on the crystal's structure and ground state.", "Spin–orbit coupling takes the ground state's density of states at the Fermi level from 0.49 to 0.37 per eV per atom."]}, "run_times": {"this_property": ["r²SCAN+rVV10 single point with band energies, 5 runs (18 atoms, 72 k-points): from 16 s (bands at 42 k-points) to 95 s (bands at 320 k-points) on 16 vCPUs (Intel Xeon), summing to 4.3 min.", "BoltzTraP2, band interpolation and Boltzmann transport, 3 runs (18 atoms, 8 bands): from 2 s (24 irreducible k-points) to 3 s (100 irreducible k-points) on 4 vCPUs (AMD EPYC), summing to 8 s.", "Together these used 70 vCPU-minutes."]}}